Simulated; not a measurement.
{"formula": "CuF2·2H2O", "space_group": "C2/m", "property": "a calculation that gave no result", "of": {"calculation": "magnetocrystalline anisotropy", "settings": {"functional": "r2SCAN", "self-consistent": false}}, "method": {"name": "magnetocrystalline anisotropy, for the crystal as relaxed in r²SCAN+U+rVV10 (U = 3 eV on Cu)", "program": "dft"}, "notes": ["The remaining notes are on the crystal's structure and ground state.", "In our tests on ten oxides and oxychlorides of divalent Cu, the gap in r²SCAN with a U missed measured ones by 0.4 eV on average, and was from 1.0 too narrow to 0.4 too wide.", "r²SCAN+U+rVV10 can choose the wrong magnetic order, or give one to a crystal that really has none."], "structure": {"cell": {"a": 6.363, "b": 7.368, "c": 3.202, "beta": 106.04}, "sites": [["Cu", "2a", 0, 0, 0], ["O", "4g", 0, 0.2608, 0], ["H", "8j", 0.1063, 0.3377, 0.2049], ["F", "4i", 0.2334, 0, 0.5289]], "relaxed_in": "r²SCAN+U+rVV10 (U = 3 eV on Cu)", "starting_structure": "a calculated one from the Materials Project"}, "ground_state": {"method": "r²SCAN+U+rVV10", "program": "dft", "energy_above_hull_meV_per_atom": 0, "magnetic_order": "antiferromagnetic"}, "notes_on_the_results": {"notes": ["The anisotropy is not settled, since second variation couldn't be solved, and self-consistent runs alone aren't made for an order of so low a symmetry. The finest k-mesh has 81 points, with a smearing of 0.05 eV."]}, "run_times": {"this_calculation": ["r²SCAN single point with force-theorem magnetic anisotropy, stopped by an error (18 atoms, 81 k-points, spin-polarised): 16 s on 16 vCPUs (AMD EPYC).", "r²SCAN single point (18 atoms, 81 k-points, spin-polarised): 15 s on 4 vCPUs (AMD EPYC).", "pymatgen, Ewald sums of magnetic dipoles: 1 s on 4 vCPUs (AMD EPYC).", "Together these used 5.3 vCPU-minutes."]}}